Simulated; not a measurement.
{"formula": "Rb2IrAgH6", "space_group": "P-3m1", "property": "refractive index and optical absorption", "method": {"name": "r²SCAN by independent particles, moved to HSE06's gap, without excitons, local fields, phonons or spin–orbit coupling", "program": "dft", "known_error": "In our tests on 54 crystals with direct gaps over 1.2 eV, it missed the refractive index measured below the gap by 3% on average, while Abbe numbers were about a quarter too high, and absorption near the edge was often only half the measured."}, "notes": ["If p, d or f levels of Ir form a band edge, spin–orbit coupling mixes them, which can brighten a weak or forbidden transition, though not one that parity forbids.", "If this gap lies between the filled and the empty d levels of Ir, excitations within that shell can absorb light far below it.", "The onsets share the error of HSE06's gap. In our tests on nine compounds of Pd, Pt or Ir without moments, none an oxide, fluoride or chloride, HSE06 missed the measured gap by 0.3 eV on average, either way.", "The remaining notes are on the crystal's structure and ground state.", "The gap in r²SCAN is typically 20 to 30% too narrow, by our tests.", "With spin–orbit coupling a gap in r²SCAN is usually too narrow, so it needn't be nearer the real one than the gap without."], "structure": {"cell": {"a": 5.96, "c": 5.358}, "sites": [["Rb", "2d", "1/3", "2/3", 0.2339], ["Ir", "1a", 0, 0, 0], ["Ag", "1b", 0, 0, 0.5], ["H", "6i", 0.1361, 0.8639, 0.8279]], "relaxed_in": "r²SCAN", "starting_structure": "a calculated one from the Alexandria database"}, "values": {"refractive_index_at_long_wavelengths": 1.87, "electronic_permittivity": 3.49, "refractive_index_at_589_nm": 1.92, "refractive_index_at_589_nm_by_polarisation": {"across c": 1.84, "along c": 2.07}, "birefringence_at_long_wavelengths": 0.186, "birefringence_at_589_nm": 0.227, "abbe_number": 21, "onset_of_direct_absorption_at_1_per_μm_eV": 4.29, "onset_above_band_gap_eV": 0.28, "onset_of_direct_absorption_at_10_per_μm_eV": 4.34, "direct_absorption_at_589_nm_per_μm": 0, "efficiency_of_an_ideal_solar_cell_0.5_μm_thick_by_direct_absorption_percent": 0.0}, "ground_state": {"method": "r²SCAN", "program": "dft", "energy_above_hull_meV_per_atom": 14, "magnetic_order": "none"}, "notes_on_the_results": {"notes": ["Every transition is moved up by 0.73 eV, which makes the least direct gap 4.01 eV, as in HSE06. That is also its band gap.", "The transition across r²SCAN's least direct gap, at L, is weak: its Kane energy 2|p|²/m is 0.02 eV, as a mean over polarisations (0.03 across c and 0.00 along c). The first transition at that point whose mean Kane energy is 1 eV or more lies 0.37 eV higher.", "The polarisations' onsets lie close together: their spread, from where one reaches 1 per μm to where all do, is 0.03 eV.", "Up to 11 eV, the mean ε₂, smoothed by 0.1 eV, has peaks of 2.6 at 5.2 eV, 4.9 at 6.3 eV and 5.4 at 7.3 eV.", "Spin–orbit coupling, which is left out, narrows the band gap by 0.06 eV, but hardly changes the least direct one."]}, "run_times": {"this_property": ["HSE06 single point (10 atoms, 48 k-points): 8 s on 16 vCPUs (AMD EPYC).", "r²SCAN single point with independent-particle optics (10 atoms, 150 k-points, 70 bands, k·p interpolation between the k-points): 41 s on 4 vCPUs (AMD EPYC).", "r²SCAN single point with independent-particle optics (10 atoms, 150 k-points, 1 k-point for the optics, 23 empty bands): 13 s on 4 vCPUs (AMD EPYC).", "Together these used 5.7 vCPU-minutes."]}}